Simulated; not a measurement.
{"formula": "Yb3Ge5", "space_group": "P-62m", "property": "optical response and colour of a metal", "method": {"name": "r²SCAN", "program": "dft", "known_error": "In our tests on 21 metals, its reflectance near 633 nm missed the measured one by 4 percentage points in the median, but by 19 to 28 in copper, TiN and AuAl₂, and in an earlier test by 38 in VN."}, "notes": ["The spectrum is that of independent particles, without local fields or spin–orbit coupling. The free electrons' damping isn't calculated, but taken as 0.1 eV. The transitions between bands are smeared by 0.1 eV, and their lifetimes, which would smooth peaks and dips, are left out.", "A reflectance is a flat surface's at normal incidence, and the colour is that of its mirror reflection in daylight. They and ε are means over polarisations. The film is free-standing and has that mean ε, and the sunlight is AM1.5G. The sphere is far smaller than the wavelength, and a value for a range is a mean over photon energy. The dip is the lowest clear local minimum from 390 to 750 nm, and its place is only rough.", "Correlation, which makes the electrons of a narrow f band heavier, is left out, so the real plasma energies are probably lower. r²SCAN misplaces the f levels of Yb, so the transitions from or to them are unreliable.", "The lowest plasmon is taken as the first energy at which ε₁ rises through zero with an ε₂ under 2, or under 5 if that zero is sharp. The strongest peak of energy loss can lie far higher. Over 8 eV ε₁ often grazes zero, so the plasmon can be many eV wide, and another zero could have counted. Its energy hasn't been tested against measurement.", "The remaining notes are on the crystal's structure and ground state.", "r²SCAN binds trivalent Yb too weakly, by about 0.6 eV for each Yb atom beyond its usual error, and divalent YbCl₂ by 0.4, in our tests against measurement. It also puts Yb's filled 4f levels too high, which narrows the gap of a compound of divalent Yb or closes it."], "caution": "The crystal's structure or ground state is in some doubt; see the notes after the results.", "values": {"unscreened_plasma_energy_of_free_electrons_eV": 2.76, "polarisation_of_plasmon_and_onset": "none, as they are those of the mean ε", "lowest_plasmon_eV": 14.96, "interband_onset_eV": null, "reflectance_percent": {"450 nm": 53, "550 nm": 59, "633 nm": 49, "650 nm": 48}, "permittivity_at_633_nm": {"ε1": 9.5, "ε2": 20}, "dip_in_reflectance": {"wavelength_nm": 660, "reflectance_percent": 48}, "interband_ε2": {"0.5 eV": 45, "0.75 eV": 51, "1 eV": 33, "1.25 eV": 26, "1.5 eV": 28, "2 eV": 22, "3 eV": 14, "5 eV": 7.8}, "colour_CIELAB": {"L*": 80, "a*": -7, "b*": 3, "C*": 7}, "sunlight_absorbed_by_an_opaque_piece_percent": 44, "daylight_through_a_10_nm_film_percent": 17, "width_of_hyperbolic_range_eV": 0.0, "absorption_of_a_small_sphere_in_water_um2_per_um3": {"400 to 700 nm": 15, "700 to 1350 nm": 5.3}, "mean_interband_ε2_from_800_to_2500_nm": 35}, "structure": {"cell": {"a": 6.868, "c": 4.188}, "sites": [["Yb", "3f", 0.3563, 0, 0], ["Ge", "2d", "1/3", "2/3", 0.5], ["Ge", "3g", 0.7354, 0, 0.5]], "relaxed_in": "r²SCAN", "starting_structure": "a calculated one from the Materials Project"}, "ground_state": {"method": "r²SCAN", "program": "dft", "energy_above_hull_meV_per_atom": 0, "magnetic_order": "none"}, "notes_on_the_results": {"notes": ["The free electrons' plasma energy is 2.76 eV (2.8 across c and 2.7 along c). The mean ε₁ first rises through zero at 0.56 eV, but with an ε₂ of 44 that is too damped to count as a plasmon. The lowest zero that is sharp, or has little loss, is the plasmon at 14.96 eV.", "Up to 8 eV, the mean ε₂ of the transitions between bands has a local peak of 30 at 2.2 eV. It is already over 1 at 0.3 eV, the lowest energy that is looked at, so no onset is given. A clear window, in which it stays under 1 just above the plasmon, is looked for only where the plasmon lies under 5 eV.", "Between 0.5 and 5 eV, a small sphere of it in water absorbs with its most prominent peak at 1.80 eV, where its cross-section for each volume is 9.1 μm² per μm³ and ε is 2.9 + 18i for the polarisation that absorbs most. By 5 eV that cross-section has risen further, to 64. The sphere's plasmon needs ε₁ near −3.5 and a small ε₂.", "From 2.95 eV to 5.35 eV, ε₁ is negative for one polarisation and positive for another, and that is the widest of several such stretches. But to count as hyperbolic it has to be larger in size than ε₂ in both, and no such range is 0.05 eV wide. Within that stretch it comes nearest at 4.36 eV, where ε is −5.7 + 10i across c and 4.5 + 8.0i along c.", "The remaining notes are on the crystal's structure and ground state.", "Only estimates put some other structures of this formula higher, so one may still be lower. They rest partly on a stored DFT result in the DFT code's r²SCAN, and partly on a structure that a learned potential relaxed, and DFT didn't.", "Spin–orbit coupling takes the ground state's density of states at the Fermi level from 0.68 to 2.06 per eV per atom. So large a change may come from a sharp peak, and is then unreliable."]}, "run_times": {"this_property": ["r²SCAN single point with independent-particle optics (8 atoms, 539 k-points, 64 empty bands): 51 min on 4 vCPUs (AMD EPYC)."]}}